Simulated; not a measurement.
{"formula": "Ti3TaIr2", "space_group": "P4/mmm", "property": "plasma frequency and Fermi velocity", "method": {"name": "r²SCAN", "program": "The DFT code and BoltzTraP2 26.3.1", "known_error": "In our tests on 28 metals, its plasma frequencies missed the measured ones by 13% in the median and were mostly too high, most of all in the magnets Fe and FeSn, at 1.7 and 2.6 times the measured."}, "notes": ["BoltzTraP2 interpolated the bands from 1320 irreducible k-points. The sums over the Fermi surface are at 300 K, without spin–orbit coupling. The plasma frequency is Drude's, unscreened. All electrons are taken to have one mean free path λ, which isn't calculated. Correlations that make electrons heavier are left out."], "values": {"plasma_frequency_eV": 4.2, "rms_fermi_velocity_1e5_m_per_s": 3.97, "resistivity_times_mean_free_path_1e-16_ohm_m2": 12.0, "lowest_plasma_frequency_eV": 2.13, "highest_plasma_frequency_eV": 4.91, "resistivity_times_mean_free_path_along_best_axis_1e-16_ohm_m2": 8.97, "resistivity_times_mean_free_path_along_worst_axis_1e-16_ohm_m2": 38.5}, "structure": {"cell": {"a": 3.124, "c": 9.604}, "sites": [["Ti", "1a", 0, 0, 0], ["Ti", "2g", 0, 0, 0.3223], ["Ta", "1d", 0.5, 0.5, 0.5], ["Ir", "2h", 0.5, 0.5, 0.1568]], "relaxed_in": "r²SCAN", "starting_structure": "a calculated one from the Alexandria database"}, "ground_state": {"method": "r²SCAN", "program": "dft", "energy_above_hull_meV_per_atom": 85, "magnetic_order": "none"}, "notes_on_the_results": {"notes": ["The plasma frequency is 4.91 eV in the ab plane and 2.13 along c, with a root mean square of 4.20. On their own k-mesh, these sums have 0.67 states per eV and atom at the Fermi level.", "The resistivity times λ is 8.97 × 10⁻¹⁶ Ω m² in the ab plane and 38.5 along c, with a harmonic mean of 12.0."]}, "run_times": {"this_property": ["r²SCAN single point with band energies, 5 runs (6 atoms, 486 k-points): from 14 s (bands at 90 k-points) to 43 s (bands at 320 k-points) on 4 vCPUs (Intel Xeon), summing to 2.4 min.", "r²SCAN single point with band energies, 2 runs (6 atoms, 486 k-points): 9 s (bands at 528 k-points) and 18 s (bands at 1,320 k-points) on 16 vCPUs (Intel Xeon).", "BoltzTraP2, band interpolation and Boltzmann transport, 4 runs (6 atoms, 8 bands): from 4 s (90 irreducible k-points) to 13 s (1,320 irreducible k-points) on 4 vCPUs (AMD EPYC), summing to 26 s.", "Together these used 18 vCPU-minutes."]}}